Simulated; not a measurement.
{"conductor": "RhAl (CsCl type)", "boundary": "Σ25 (534)[11-2] symmetric tilt boundary", "disorientation_deg": 51.7, "series": ["The resistance of grain boundaries in RhAl (CsCl type): symmetric tilt about [11-2]", "The resistance of the Σ25 (534)[11-2] symmetric tilt boundary in cubic conductors"], "method": "Landauer transmission at zero bias between two semi-infinite perfect crystals, from plane-wave PAW DFT in our DFT code, in r²SCAN, PBEsol and LAK (the meta-GGA of Lebeda, Aschebrock and Kümmel), all on one structure. The junction's potential comes from a slab of 230 atoms, with about 15 Å or more of each crystal, k-points that span 57 Å or more, Fermi–Dirac occupations at 300 K and no search for lower electronic states. Each crystal's potential comes from a bulk run of its own. The plane waves fade out smoothly around 450 eV in r²SCAN, 360 eV in PBEsol and 570 eV in LAK. The conductance per area, G, is averaged over the electrons' energies at 300 K, with the atoms at rest, and is summed over 629 inequivalent k-points in r²SCAN, which the program refined. With G₁ and G₂ the perfect crystals' ballistic conductances, the specific resistance is 1/G − (1/G₁ + 1/G₂)/2, a formula that takes the arriving electrons' directions to be randomised. 1 fΩ m² is 10⁻¹⁵ Ω m². In r²SCAN, PBEsol and LAK we left out the program's second self-consistent run, at 300 K and on refined k-points.", "structure_found_by": "The clean boundary is flat, ordered and at 0 K. 774 trials on interatomic potentials, ranked by the learned potential PET-MAD, proposed its forms, at the crystal's own composition. r²SCAN relaxed the best in a periodic bicrystal, whose boundaries are about 13 Å apart, and this is the lowest that ended soundly, or the simplest that ties with it. It was then set between two perfect crystals at r²SCAN's lattice, which were held at the offset of that bicrystal's grains, and r²SCAN relaxed the 19 Å between them again, in a slab with about 7 Å or more of each.", "tests": "On 15 ordered grain boundaries in 11 conductors, 25 Å of each crystal in the slab changed the resistance by at most 0.5%. Relaxing a region about 10 Å thicker around each of those boundaries changed its resistance by at most 2%. As a second code, SIESTA with TBtrans repeated 200 of our smaller ordered boundaries in PBEsol, on the same structures and by the same formula. Of those, 95 had a guest, and 183 were drawn at random. It gave no result on 2 more. Our DFT code's whole resistance differed from SIESTA's by a median 1.3%, and by at most 20%.", "lab_check": "We found no usable measurement of the resistance of a boundary or fault in such a compound. On elemental metals' clean boundaries this method missed its lab check, as in earlier studies, since real polycrystals resisted up to several times as much.", "results": {"r²SCAN": {"specific_resistance_fOhm_m2": 2.97, "conductance_per_fOhm_m2": 0.1872, "perfect_crystal's_ballistic_conductance_per_fOhm_m2": 0.421, "percent_of_channels_reflected": 55.6, "program's_estimate_of_the_k_sum's_error_in_the_conductance_percent": 0.6}, "PBEsol": {"specific_resistance_fOhm_m2": 2.84, "conductance_per_fOhm_m2": 0.1936, "perfect_crystal's_ballistic_conductance_per_fOhm_m2": 0.431, "percent_of_channels_reflected": 55.1, "program's_estimate_of_the_k_sum's_error_in_the_conductance_percent": 0.7}, "LAK": {"specific_resistance_fOhm_m2": 3.22, "conductance_per_fOhm_m2": 0.1761, "perfect_crystal's_ballistic_conductance_per_fOhm_m2": 0.407, "percent_of_channels_reflected": 56.8, "program's_estimate_of_the_k_sum's_error_in_the_conductance_percent": 0.6}}, "range_across_methods_as_percent_of_their_mean": 12.6, "resistivity_that_one_such_boundary_across_a_line_every_10_nm_would_add_uOhm_cm": {"r²SCAN": 29.7, "PBEsol": 28.4, "LAK": 32.2}, "copper_calculated_likewise": {"boundary": "Σ5 (210)[001] symmetric tilt boundary", "specific_resistance_fOhm_m2": {"r²SCAN": 0.142, "PBEsol": 0.14, "LAK": 0.146}, "this_boundary's_over_that": {"r²SCAN": 21, "PBEsol": 20, "LAK": 22}}, "the_boundary": {"about": "In r²SCAN, for the clean boundary in the periodic bicrystal. A bond joins unlike atoms within 3.22 Å. An atom is disturbed if its neighbours lie, as a root mean square, over a tenth of the shortest bond from their places in either grain.", "lattice_constants_A": [2.979, 2.979, 2.979], "energy_J_m2": 1.637, "excess_volume_A3_per_A2": 0.42, "repeat's_area_A2": 62.7, "the_boundary's_plane_is": "no mirror or glide plane", "disturbed_atoms_per_nm2": 33.5, "net_bonds_missing_per_nm2": 14.3, "shortest_distances_A": {"bicrystal": {"Al–Al": 2.48, "Al–Rh": 2.4, "Rh–Rh": 2.6}, "bulk": {"Al–Al": 2.98, "Al–Rh": 2.58, "Rh–Rh": 2.98}}}, "its_electrons": {"method": "r²SCAN", "percent_reflected_at_0.15_eV_below_the_Fermi_level_at_it_and_0.15_eV_above": [53, 55, 57], "least_and_most_Bader_charge_e": {"between_the_crystals": {"Al": [1.74, 2.16], "Rh": [-2.45, -1.75]}, "in_the_lower_crystal": {"Al": 2.15, "Rh": -2.14}}}, "structure": {"repeat_in_the_plane_A": [[7.2959, 0.0, 0.0], [-2.432, 8.5983, 0.0]], "lower_crystal": {"fills_the_heights_below_A": 3.369, "vectors_A": [[-7.2959, 0.0, 0.0], [2.432, -8.5983, 0.0], [3.648, -2.0636, 0.4212]], "atoms_A": [["Rh", 1.871, 0.57, 3.58], ["Al", 1.871, 1.086, 6.107]]}, "atoms_between_A": [["Al", 4.306, 4.868, 3.579], ["Rh", 1.872, 0.569, 3.576], ["Al", 0.659, 2.803, 3.989], ["Rh", 3.091, 7.1, 3.998], ["Al", 4.302, 0.737, 4.423], ["Rh", -0.561, 5.035, 4.424], ["Al", -1.773, 7.27, 4.848], ["Rh", 3.089, 2.974, 4.838], ["Al", 1.874, 5.21, 5.254], ["Rh", 6.742, 0.911, 5.245], ["Al", 5.519, 3.141, 5.692], ["Rh", 0.65, 7.447, 5.675], ["Al", 1.881, 1.076, 6.121], ["Rh", 4.307, 5.375, 6.109], ["Rh", 0.665, 3.313, 6.505], ["Al", 3.09, 7.615, 6.509], ["Rh", 4.309, 1.245, 6.93], ["Al", -0.569, 5.554, 6.968], ["Rh", -1.781, 7.793, 7.358], ["Al", 3.099, 3.478, 7.394], ["Rh", 1.876, 5.736, 7.745], ["Al", 6.752, 1.41, 7.765], ["Rh", 5.522, 3.625, 8.203], ["Al", 0.64, 7.965, 8.266], ["Rh", 1.897, 1.582, 8.633], ["Al", 4.31, 5.881, 8.677], ["Al", 0.677, 3.81, 8.976], ["Rh", 3.087, 8.128, 8.996], ["Rh", -0.574, 6.067, 9.423], ["Al", 4.287, 1.749, 9.57], ["Rh", 3.122, 3.957, 9.904], ["Al", -1.762, 8.252, 10.01], ["Al", 1.884, 6.219, 10.239], ["Rh", -0.537, 1.893, 10.238], ["Al", 5.482, 4.167, 10.768], ["Rh", 0.613, 8.473, 10.791], ["Rh", 4.323, 6.351, 11.174], ["Al", 1.937, 2.077, 11.278], ["Rh", 0.622, 4.325, 11.319], ["Al", 5.486, 0.03, 11.414], ["Al", -0.627, 2.46, 12.603], ["Al", 3.011, 4.44, 12.616], ["Rh", 1.808, 6.658, 12.634], ["Al", -0.725, 6.38, 12.652], ["Rh", 0.512, 0.158, 12.654], ["Rh", 4.138, 2.066, 13.119], ["Al", 3.003, 8.499, 13.891], ["Rh", 0.549, 4.281, 13.923], ["Al", 1.776, 1.989, 14.081], ["Rh", 4.28, 6.286, 14.101], ["Al", 5.386, 4.06, 14.434], ["Rh", 0.508, 8.336, 14.53], ["Rh", 6.64, 1.813, 14.991], ["Al", 1.809, 6.138, 15.023], ["Al", -1.85, 8.163, 15.293], ["Rh", 3.03, 3.879, 15.349], ["Al", 4.174, 1.644, 15.7], ["Rh", -0.661, 5.952, 15.848], ["Al", 0.573, 3.716, 16.273], ["Rh", 2.998, 8.028, 16.294], ["Al", 4.233, 5.781, 16.592], ["Rh", 1.772, 1.487, 16.642], ["Al", 0.542, 7.852, 17.015], ["Rh", 5.425, 3.524, 17.058], ["Rh", 1.798, 5.614, 17.507], ["Al", 6.645, 1.317, 17.496], ["Al", 3.005, 3.373, 17.87], ["Rh", -1.874, 7.688, 17.918], ["Al", -0.659, 5.445, 18.299], ["Rh", 4.2, 1.143, 18.327], ["Rh", 0.57, 3.21, 18.761], ["Al", 2.997, 7.507, 18.767], ["Al", 1.781, 0.971, 19.156], ["Rh", 4.215, 5.267, 19.16], ["Al", 5.423, 3.036, 19.573], ["Rh", 0.562, 7.334, 19.585], ["Al", 1.782, 5.1, 20.012], ["Rh", 6.641, 0.807, 20.018], ["Al", -1.868, 7.161, 20.422], ["Rh", 2.995, 2.867, 20.428], ["Al", 4.207, 0.631, 20.844], ["Rh", -0.654, 4.928, 20.842], ["Al", 0.563, 2.696, 21.276], ["Rh", 2.995, 6.992, 21.27], ["Al", 4.212, 4.76, 21.689], ["Rh", 1.777, 0.458, 21.688]], "upper_crystal": {"fills_the_heights_above_A": 21.898, "vectors_A": [[7.2959, 0.0, 0.0], [-2.432, 8.5983, 0.0], [-3.648, 2.0636, 0.4212]], "atoms_A": [["Rh", 2.993, 8.028, 16.211], ["Al", 2.993, 7.513, 18.738]]}}, "run_times": ["r²SCAN relaxation between two leads, in our DFT code (154 atoms): 150 s on 32 vCPUs (AMD EPYC).", "r²SCAN transmission in our DFT code (230 atoms): 9,761 s on 32 vCPUs (AMD EPYC 9755).", "PBEsol transmission in our DFT code (230 atoms): 3,039 s on 32 vCPUs (AMD EPYC).", "LAK transmission in our DFT code, in which at least one calculation stopped for want of memory (230 atoms): 465 s on 32 vCPUs (AMD EPYC).", "LAK transmission in our DFT code (230 atoms): 380 s on one H100."]}